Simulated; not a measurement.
{"formula": "ZnAlCrS4", "space_group": "Imma", "property": "electric field gradients and quadrupole couplings", "method": {"name": "r²SCAN", "program": "dft", "known_error": "In our tests on 74 crystals, none a known magnet or with a U, 83 quadrupole couplings lay typically 10% from the measured ones, but small ones can be far off, and in four salts with nearly degenerate d orbitals Fe's Mössbauer splittings were mostly 1.6 to 3 times too large."}, "notes": ["The gradients are for atoms at rest. Vzz is the tensor's principal value of largest size. A coupling is the size of eQVzz/h, for the isotope's tabulated quadrupole moment Q (Stone, IAEA, INDC(NDS)-0833, 2021). A site's number counts its element's sites in the structure's order.", "The gradients are those of the magnetic state, whose order, uneven filling of the orbitals or slight distortion can give a site a gradient or an asymmetry that the structure's symmetry forbids. Where it makes a site's atoms differ, the largest is given. An NQR line leaves out the hyperfine field of that order, which would split it.", "The remaining notes are on the crystal's structure and ground state.", "r²SCAN can choose the wrong magnetic order, or give one to a crystal that really has none."], "caution": "Some of these results are doubtful; see the notes after them.", "structure": {"cell": {"a": 7.068, "b": 7.078, "c": 10.013}, "sites": [["Zn", "4e", 0, 0.25, 0.6262], ["Al", "4c", 0.25, 0.25, 0.25], ["Cr", "4a", 0, 0, 0], ["S", "8h", 0, 0.0191, 0.2406], ["S", "8i", 0.2317, 0.25, 0.0099]], "relaxed_in": "r²SCAN", "starting_structure": "a calculated one from the Materials Project"}, "values": {"sites": {"Zn": {"Vzz_1e21_V_per_m2": 0.31, "asymmetry": 0.9, "isotope": "67Zn", "quadrupole_coupling_size_MHz": 0.909, "highest_NQR_line_MHz": 0.244}, "Al": {"Vzz_1e21_V_per_m2": -0.171, "asymmetry": 0.04, "Vzz_axis": "at 48° to its shortest bond (to S)", "isotope": "27Al", "quadrupole_coupling_size_MHz": 0.605, "highest_NQR_line_MHz": 0.181}, "Cr": {"Vzz_1e21_V_per_m2": -0.47, "asymmetry": 0.77, "isotope": "53Cr", "quadrupole_coupling_size_MHz": 1.71, "highest_NQR_line_MHz": 0.939}, "S1": {"Vzz_1e21_V_per_m2": 3.0, "asymmetry": 0.31, "isotope": "33S", "quadrupole_coupling_size_MHz": 5.03, "highest_NQR_line_MHz": 2.55}, "S2": {"Vzz_1e21_V_per_m2": 2.93, "asymmetry": 0.21, "isotope": "33S", "quadrupole_coupling_size_MHz": 4.92, "highest_NQR_line_MHz": 2.48}}}, "ground_state": {"method": "r²SCAN", "program": "dft", "energy_above_hull_meV_per_atom": 0, "magnetic_order": "antiferromagnetic"}, "notes_on_the_results": {"notes": ["Among the atoms of Al, Vzz lies along 2 different directions.", "By Löwdin's projections, Al's p orbital along the axis of Vzz holds 0.57 electrons, and the two across it 0.57 each on average. These counts move charge from anions to cations, so they compare only between sites with like neighbours, and to about 0.03 electron. In our tests an imbalance of under 0.2 electron followed the gradient poorly.", "Where the asymmetry is near 1, Vzz's sign and axis say little.", "The remaining notes are on the crystal's structure and ground state.", "Without a U, the gap in r²SCAN of a compound with moments on an open d shell can be several times too narrow."]}, "run_times": {"this_property": ["r²SCAN single point with electric field gradients (28 atoms, 72 k-points, spin-polarised): 40 s on 16 vCPUs (AMD EPYC).", "r²SCAN single point (28 atoms, 72 k-points, spin-polarised): 43 s on 16 vCPUs (AMD EPYC).", "Together these used 22 vCPU-minutes."]}}